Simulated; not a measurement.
{"formula": "PrPd2Ga", "space_group": "Pnma", "property": "relaxed structure and formation energy", "method": {"name": "r²SCAN", "program": "our DFT code", "known_error": "On compounds of trivalent lanthanides with 4f in the core in our tests, it missed measured volumes by 1.5% and five formation enthalpies by 0.1 eV per atom on average. Its competing phases and elements may have used any of our builds. Put on one zero, their energies agreed within 0.13 meV per atom in nine of ten, but about one magnetic run in fifty ended in another state."}, "notes": ["A learned potential took the relaxation's first steps, and DFT finished it. No distortion of lower symmetry was looked for, except any that an order of spins or orbitals brings, so the crystal may be unstable against one.", "The hull is built from a list of measured and predicted phases of these elements, in the same method. Most of those were relaxed by a learned potential and then loosely by DFT, which in a few left the potential's cell as it was.", "The states at the Fermi level are averaged over about 0.1 eV.", "The formation energy is relative to double hcp Pr, fcc Pd (ferromagnetic in r²SCAN, unlike the real metal; the moments lower that metal by about 10 meV per Pd atom) and α-Ga.", "Our list of phases has no other structure of this formula, so none was compared.", "Pr is calculated as trivalent, with its 4f electrons held in the core, so their moment and levels are left out. Its PAW file is pslibrary's, regenerated with an added f projector that was set by agreement with VASP.", "Holding 4f in the core leaves false steps in formation energy from one lanthanide to the next. The energy above the hull mostly cancels these steps. A frozen 4f shell overstates the lanthanides' contraction."], "values": {"formation_energy_eV_per_atom": -0.874, "energy_above_hull_meV_per_atom": 0, "band_gap_eV": 0.0, "states_at_fermi_level_per_eV_per_atom": 0.46, "unenhanced_sommerfeld_coefficient_mJ_per_K2_per_mol_of_atoms": 1.09, "density_g_per_cm3": 9.05, "volume_Å3_per_atom": 19.42, "magnetic_order_without_4f_moments": "none", "dimensions_of_bonding": 3, "is_polar": false, "nearest_neighbours_Å": {"Pd–Ga": 2.57, "Pr–Pd": 3.08}, "neighbours": {"Pr": "8 Pd at 3.08 to 3.35 Å and 3 Ga (1 at 3.11, 1 at 3.12 and 1 at 3.14 Å)", "Pd": "3 Ga (1 at 2.57, 1 at 2.59 and 1 at 2.67 Å), 4 Pd (1 at 2.78, 1 at 2.97 and 2 at 3.19 Å) and 4 Pr at 3.08 to 3.35 Å", "Ga": "6 Pd (2 at 2.57, 2 at 2.59 and 2 at 2.67 Å) and 3 Pr (1 at 3.11, 1 at 3.12 and 1 at 3.14 Å)"}, "shortest_distances_of_other_pairs_Å": {"Ga–Ga": 3.97, "Pr–Pr": 3.97}, "lowest_mixture_of_other_formulas": [{"formula": "Pr6Pd13Ga4", "space_group": "Im-3m", "share_of_atoms": 0.639, "formation_energy_eV_per_atom": -0.854, "structure_is_by_analogy": true}, {"formula": "PrPd2Ga2", "space_group": "P4/nmm", "share_of_atoms": 0.278, "formation_energy_eV_per_atom": -0.853, "structure_is_by_analogy": true}, {"formula": "PrPdGa", "space_group": "Pnma", "share_of_atoms": 0.083, "formation_energy_eV_per_atom": -0.869, "structure_is_from": "the Materials Project"}], "energy_above_that_mixture_meV_per_atom": -19}, "structure": {"cell": {"a": 7.605, "b": 7.089, "c": 5.764}, "sites": [["Pr", "4c", 0.0344, 0.25, 0.1491], ["Pd", "8d", 0.1761, 0.0537, 0.5891], ["Ga", "4c", 0.3794, 0.25, 0.8498]], "relaxed_in": "r²SCAN", "before_relaxation": {"source": "a calculated one from the Materials Project", "space_group": "Pnma", "cell": {"a": 7.621, "b": 7.091, "c": 5.754}, "sites": [["Pr", "4c", 0.0347, 0.25, 0.149], ["Pd", "8d", 0.1765, 0.0535, 0.5884], ["Ga", "4c", 0.3795, 0.25, 0.8488]]}}, "notes_on_the_results": {"notes": ["The relaxed crystal is itself among the listed phases, one from the Materials Project, and the Materials Project or the COD lists a sample in its space group.", "No lower state came from starting with parallel or opposed spins."]}, "run_times": {"relaxation_and_ground_state": ["The learned potential PET-OMat, first guess at the structure, which DFT may not use (16 atoms): 9 s on 4 vCPUs (Intel Xeon).", "Our DFT code, r²SCAN single point, 11 runs: from 11 s (16 atoms, 120 k-points, light settings) to 64 s (32 atoms, 54 k-points, spin-polarised, light settings) on 4 vCPUs, summing to 6.7 min.", "Our DFT code, r²SCAN single point (16 atoms, 120 k-points, spin-polarised, light settings): 12 s on 16 vCPUs (AMD EPYC).", "Our DFT code, r²SCAN relaxation (16 atoms, 120 k-points, 5 steps): 47 s on 4 vCPUs (AMD EPYC).", "Our DFT code, r²SCAN single point with band energies (16 atoms, 160 k-points, bands at 148 k-points): 23 s on 16 vCPUs (AMD EPYC).", "Together these used 40 vCPU-minutes."]}}